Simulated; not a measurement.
{"material": "amorphous As₄₀Sb₁₂S₄₈", "family": "chalcogenide glasses", "design": {"Ge": 0, "As": 40, "Sb": 12, "Si": 0, "Ga": 0, "chalcogens": {"S": 100}}, "nominal_atomic_percent": {"As": 40, "Sb": 12, "S": 48.0}, "method": "One small cell of this glass, which a learned potential quenched from the melt. r²SCAN-D3 in the DFT code relaxed the atoms without spin, in a cell whose volume the potential had set, and HSE06 was run on the result. A gap lies between a cell's highest filled and lowest empty levels at Γ. The gap without tail states leaves about four orbitals per hundred atoms out of each band. The formation energy is from the elements' crystals, with no correction. The quench is many orders of magnitude faster than any real melt's, and the glass has no hydrogen or pores, so a deposited film may be denser or lighter. This composition may crystallise or unmix when it is really melted. In tests r²SCAN-D3 lowered the potential's resting cells by 20 to 75 meV/atom, so the potential's structures are approximate. No glass with Sb and without Ge was compared with measurements. In such selenides this potential has given Sb four Se at 2.72 Å, where measured Ge–Ga–Sb–Se glasses have three at 2.58 Å, so this network may be its artefact.", "check_against_measurements": "None of these values has been checked against measurements.", "atoms_in_the_cell": {"As": 31, "S": 38, "Sb": 9}, "shows_crystalline_order": false, "formation_energy_ev_per_atom": -0.063, "r2scan_gap_ev": 1.014, "r2scan_gap_without_tail_states_ev": 1.704, "hse06_gap_ev": 1.435, "hse06_gap_without_tail_states_ev": 2.192, "relaxation": {"converged": true, "steps": 10, "energy_change_ev": -1.285, "largest_force_left_ev_per_angstrom": 0.049}, "structure_from_the_learned_potential": {"cubic_cell_side_angstrom": 12.959, "positions_angstrom": {"As": [[0.143, 8.364, 7.209], [9.753, 5.19, 0.841], [3.359, 3.038, 9.391], [12.322, 12.295, 12.421], [3.733, 6.774, 2.068], [4.208, 1.158, 4.74], [3.405, 6.006, 4.457], [7.294, 5.438, 0.381], [2.086, 11.889, 2.013], [1.495, 2.052, 1.446], [8.377, 7.836, 10.563], [2.777, 7.608, 11.775], [8.404, 4.895, 3.768], [7.652, 1.854, 1.776], [2.56, 8.05, 7.66], [7.062, 11.751, 6.147], [0.1, 10.593, 1.148], [3.934, 12.868, 12.284], [4.696, 11.739, 5.469], [4.163, 10.167, 10.101], [7.952, 9.645, 4.995], [0.645, 7.584, 10.356], [1.56, 4.356, 0.454], [10.413, 6.591, 11.827], [12.422, 5.954, 7.289], [0.407, 5.577, 2.366], [4.96, 3.969, 6.61], [2.802, 8.39, 5.196], [7.66, 8.597, 7.295], [1.453, 0.77, 12.213], [0.544, 5.253, 9.491]], "S": [[12.28, 1.752, 1.813], [1.498, 4.845, 4.233], [5.762, 7.312, 7.079], [6.058, 2.333, 5.439], [12.237, 1.829, 7.315], [6.747, 10.53, 8.048], [0.562, 8.488, 4.979], [5.527, 3.409, 8.743], [10.774, 4.585, 10.865], [6.254, 8.842, 3.86], [6.543, 5.25, 2.489], [6.831, 11.711, 12.236], [8.742, 1.834, 12.761], [4.582, 0.79, 2.576], [6.624, 5.566, 6.357], [9.31, 2.958, 2.889], [8.826, 9.23, 1.169], [7.509, 5.864, 10.041], [4.569, 7.39, 10.57], [12.507, 7.329, 12.343], [1.571, 7.453, 1.905], [2.746, 1.819, 7.597], [0.618, 2.049, 10.553], [10.945, 11.279, 7.325], [9.768, 6.4, 2.734], [4.06, 12.529, 10.063], [10.406, 6.695, 7.955], [2.584, 5.039, 8.554], [12.628, 11.031, 10.576], [5.009, 1.898, 12.328], [3.686, 4.707, 1.083], [1.481, 12.308, 4.143], [9.914, 0.379, 9.86], [8.255, 12.743, 2.564], [2.69, 9.924, 11.816], [11.431, 11.108, 2.61], [3.36, 10.06, 2.377], [2.78, 10.213, 8.278]], "Sb": [[7.018, 0.97, 11.161], [6.989, 8.188, 12.884], [10.317, 10.913, 9.666], [9.02, 11.621, 0.457], [12.142, 0.216, 3.812], [5.461, 11.192, 2.955], [9.328, 4.672, 8.838], [10.098, 0.635, 7.406], [0.904, 0.492, 8.595]]}}, "structure_relaxed_by_dft": {"cubic_cell_side_angstrom": 12.959, "positions_angstrom": {"As": [[0.03, 8.314, 7.255], [9.687, 5.149, 0.903], [3.444, 3.086, 9.337], [12.328, 12.278, 12.508], [3.521, 6.721, 2.138], [4.518, 1.168, 4.786], [3.295, 5.92, 4.472], [7.278, 5.391, 0.336], [1.963, 11.848, 2.086], [1.402, 2.068, 1.603], [8.363, 7.839, 10.672], [2.863, 7.748, 11.884], [8.337, 4.836, 3.811], [7.587, 1.801, 1.948], [2.446, 8.032, 7.787], [7.461, 11.674, 5.926], [0.004, 10.521, 1.208], [3.941, 12.903, 12.295], [5.123, 11.753, 5.326], [4.297, 10.09, 10.048], [8.078, 9.487, 4.744], [0.663, 7.582, 10.453], [1.329, 4.302, 0.487], [10.256, 6.51, 11.836], [12.492, 5.856, 7.46], [0.265, 5.455, 2.429], [5.138, 4.0, 6.471], [2.675, 8.259, 5.278], [7.691, 8.473, 7.117], [1.471, 0.721, 12.43], [0.629, 5.219, 9.653]], "S": [[12.147, 1.803, 1.952], [1.416, 4.724, 4.235], [5.643, 7.446, 6.906], [6.409, 2.526, 5.313], [12.31, 2.019, 7.508], [7.206, 10.515, 7.927], [0.431, 8.326, 5.03], [5.574, 3.408, 8.628], [10.509, 4.56, 10.779], [6.267, 8.815, 3.686], [6.542, 4.875, 2.396], [6.834, 11.691, 12.174], [8.623, 1.879, 12.817], [4.582, 0.84, 2.611], [6.639, 5.75, 6.198], [9.282, 2.872, 3.066], [9.03, 9.255, 0.833], [7.356, 5.995, 9.91], [4.395, 7.57, 10.34], [12.29, 7.276, 12.321], [1.359, 7.332, 1.949], [2.752, 1.86, 7.57], [0.778, 1.979, 10.723], [11.26, 11.425, 7.218], [9.633, 6.375, 2.794], [3.959, 12.635, 10.104], [10.457, 6.769, 8.009], [2.633, 5.11, 8.603], [12.71, 11.02, 10.688], [5.0, 1.959, 12.404], [3.489, 4.754, 0.995], [1.26, 12.493, 4.155], [9.898, 0.34, 9.819], [8.434, 12.717, 2.622], [2.838, 10.039, 11.799], [11.351, 11.022, 2.66], [3.233, 10.134, 2.646], [2.946, 10.195, 8.181]], "Sb": [[6.943, 1.03, 11.183], [6.971, 8.158, 0.032], [10.474, 10.947, 9.505], [9.014, 11.707, 0.383], [11.917, 0.174, 3.83], [5.512, 11.204, 2.744], [9.136, 4.843, 8.7], [10.262, 0.735, 7.373], [1.008, 0.528, 8.689]]}}, "run_times": ["a learned potential's quench at 0.5 K/ps in LAMMPS, 4 melts to a run, 4 runs (400 atoms): 7,022 to 7,232 s each on 4 vCPUs (AMD EPYC).", "a learned potential's quench of 6 small cells in LAMMPS (81 atoms): 317 s on 4 vCPUs (AMD EPYC).", "r²SCAN-D3 relaxation, 6 runs (78 to 81 atoms): 113 to 317 s each on 16 vCPUs (AMD EPYC, Intel Xeon).", "r²SCAN-D3 single point, 6 runs (78 to 81 atoms): 7 to 13 s each on 16 vCPUs (AMD EPYC).", "HSE06 single point, 6 runs (78 to 81 atoms): 23 to 54 s each on 16 vCPUs (AMD EPYC, Intel Xeon)."]}